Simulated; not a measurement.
{"fragment": "cyclo[C(CHC)CCCHCH]", "formula": "C7H3", "face": "Rh(211)", "about": "Part of a network of reactions for the thermal atomic layer deposition of Rh on itself. The slab was cut from the crystal at rev-vdW-DF2's lattice (a = 3.811 Å), and is 8.4 Å thick, with its lowest 50% of atoms held. It has (111) terraces three atoms wide, between (100) steps. In rev-vdW-DF2's tests of this slab with Cl, CO and an adatom, a finer k-mesh than the energies' moved an energy of adsorption by up to 0.02 eV (1.3%), a wider cell (where the site was the same) by 0.006 eV (0.4%), and more held layers by 0.03 eV (1.7%), where the percentages are of those energies' mean size. The clean slab has no moment in rev-vdW-DF2, but r²SCAN+rVV10 has a magnetic state that is 2 meV an atom lower, which isn't used.", "method": "Plane-wave PAW DFT. rev-vdW-DF2 made the structures and vibrations, from starts that learned potentials proposed, and r²SCAN+rVV10, optB88-vdW and RPBE are single points on those structures. optB88-vdW is close kin to rev-vdW-DF2, so their agreement shows little, and RPBE has no dispersion, so it binds large fragments too weakly. A star marks what is adsorbed. Each fragment is alone in its cell on a clean face, where a film that grows is crowded and rough. Energies are electronic, with no zero-point energy unless they say so. The slab is Rh72, with its lowest 36 atoms held, in a cell of 1.07 nm² by 25 Å, with a dipole correction. Its k-mesh is 2×2 shifted for structures and 3×3 for energies, which are extrapolated from a Gaussian smearing of 0.2 eV. Each energy had a search for lower electronic states. rev-vdW-DF2's also tested for a magnet, and the other methods have spin only where it found one. Free molecules and solids were relaxed in rev-vdW-DF2 too, in cells and meshes of their own, and each method has one cutoff for them and the slab. Atoms count as bonded within 1.22 times the sum of their covalent radii plus 0.1 Å, and hollows of different stacking aren't told apart. Wavenumbers are with the slab held still, so by the reduced mass the stretch of a bond to one of its atoms is too low, by up to about half where that atom is much the lighter.", "search": "The learned potential PET-MAD relaxed 112 starts, which were made by docking it at random sites. It then tried 96 changes to the lowest. Another learned potential relaxed 144 more starts. DFT relaxed 5 of the proposed structures.", "known_errors": ["Against 9 binding energies of H, O and small molecules on Ru, Rh and Ir, derived from measurements, the mean absolute error was 0.33 eV (29% of the mean size) in rev-vdW-DF2, 0.49 (43%) in r²SCAN+rVV10, 0.33 (29%) in optB88-vdW and 0.29 (25%) in RPBE. In rev-vdW-DF2, all of them were too strong. RPBE's error is mostly that of NH₃ and two alkanes, which it binds too weakly or not at all. In rev-vdW-DF2, 7 differences between them of over 0.2 eV (0.61 on average) were 25% off, and 100% had the right sign. So rev-vdW-DF2 missed our pass mark (0.2 eV and 25%, with differences under 50% off and 85% right in sign). Trends between faces are barely tested. No measured case had a halogen, a precursor or a large ligand, or was on Mo or a compound.", "A random 75 early fragments were searched again, about three times as hard and from another seed. In rev-vdW-DF2 that found a state over 0.1 eV lower (3% of a mean formation energy) in 6 of them, by at most 0.8 eV. The larger ones among them had had about 50 to 65 starts on PET-MAD, where later ones have 112."], "first_starts_that_became_something_else_on_PET-MAD": {"cyclo[C(CHC)CCCCH]* + H*": 1, "cyclo[C(CHC)CCCHC]* + H*": 1, "CCHCCHCHCC*": 1, "cyclo[C(CCH)CCCHCH]*": 1}, "formation_energy_eV": {"reaction": "7 CH4(g) → cyclo[C(CHC)CCCHCH]* + 12.5 H2(g)", "rev-vdW-DF2": 7.23, "r²SCAN+rVV10": 7.99, "optB88-vdW": 7.5, "RPBE": 9.9, "range": "2.67 eV, 33% of their mean size (0.76 eV without RPBE)", "signs": "agree"}, "in_rev-vdW-DF2": {"bonded": "C to 3 Rh; C to 1 Rh (×4); C to 2 Rh (×2)", "bonds_to_the_slab_Å": {"C1–Rh(s)": [2.0, 2.02, 2.03], "C2–Rh(s)": [2.16], "C4–Rh(s)": [2.31], "C5–Rh(s)": [1.96, 2.19], "C6–Rh(s)": [2.08, 2.13], "C7–Rh(s)": [2.21], "C9–Rh(s)": [2.26]}, "own_bonds_Å": {"C1–C2": 1.46, "C2–C4": 1.46, "C4–C5": 1.48, "C5–C6": 1.44, "C6–C7": 1.48, "C4–C9": 1.46, "C7–C9": 1.45}, "bader_charge_e": -0.85, "bader_charges_e": {"C1": -0.32, "C2": -0.07, "C4": -0.07, "C5": -0.22, "C6": -0.2, "C7": -0.08, "C9": -0.09}, "work_function_eV": {"clean": 5.15, "with_it": 4.6}, "d_band_centre_of_the_bonded_atoms_when_clean_eV": -1.8, "largest_move_of_a_slab_atom_Å": 0.28, "wavenumbers_cm-1": "159 266 272 313 320 353 397 438 464 549 560 581 655 758 764 791 825 951 988 995 1063 1113 1134 1201 1242 1266 1335 3018 3076 3100", "poses_and_their_eV_above_it_on_the_structures_mesh": [["C to 3 Rh; C to 1 Rh (×4); C to 2 Rh (×2)", 0.0], ["C to 3 Rh; C to 1 Rh (×3); C to 2 Rh (×2)", 0.06], ["C to 3 Rh (×3); C to 1 Rh (×4)", 0.16], ["C to 3 Rh; C to 1 Rh (×2); C to 2 Rh (×2)", 0.29]], "structure_Å": "C1 0.00 0.00 0.13; C2 0.06 -0.98 1.22; H3 -0.51 -0.84 2.14; C4 1.22 -1.87 1.17; C5 2.42 -1.56 0.36; C6 3.47 -2.53 0.58; C7 2.90 -3.52 1.52; H8 3.50 -4.21 2.12; C9 1.57 -3.09 1.90; H10 1.02 -3.46 2.77; Rh(s) -1.38 0.67 -1.19; Rh(s) 0.73 -0.98 -1.49; Rh(s) 1.06 1.55 -0.58; Rh(s) -0.64 -2.68 0.08; Rh(s) 2.82 -2.75 -1.43; Rh(s) 3.18 -0.08 -0.69; Rh(s) 5.18 -1.97 -0.48; Rh(s) 1.48 -4.48 0.13"}, "run_times": ["a search for a fragment's poses with the learned potential PET-MAD (82 atoms): 528 s on 16 vCPUs (AMD EPYC).", "relaxations with a learned potential, and not DFT (82 atoms): 17 s on one shared H100.", "rev-vdW-DF2 relaxation of a slab, 6 runs (72 to 82 atoms): 34 to 468 s each on 16 vCPUs (AMD EPYC, Intel Xeon).", "rev-vdW-DF2 single point on a slab, with a search for lower electronic states, 4 runs (72 to 82 atoms): 25 to 1,160 s each on 16 vCPUs (AMD EPYC, Intel Xeon).", "r²SCAN+rVV10 single point on a slab, with a search for lower electronic states, 2 runs (72 to 82 atoms): 122 to 200 s each on 16 vCPUs (AMD EPYC).", "optB88-vdW single point on a slab, with a search for lower electronic states, 2 runs (72 to 82 atoms): 38 to 64 s each on 16 vCPUs (AMD EPYC).", "RPBE single point on a slab, with a search for lower electronic states, 2 runs (72 to 82 atoms): 29 to 61 s each on 16 vCPUs (AMD EPYC, Intel Xeon).", "rev-vdW-DF2 force constants of an adsorbate by finite differences in the DFT code, 2 runs (82 atoms): 515 to 830 s each on 16 vCPUs (AMD EPYC, Intel Xeon)."]}